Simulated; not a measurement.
{"formula": "HfSiO4", "space_group": "I4_1/a", "property": "refractive index and optical absorption", "method": {"name": "r²SCAN by independent particles, moved to HSE06's gap, without excitons, local fields, phonons or spin–orbit coupling", "program": "dft", "known_error": "In our tests on 54 crystals with direct gaps over 1.2 eV, it missed the refractive index measured below the gap by 3% on average, while Abbe numbers were about a quarter too high, and absorption near the edge was often only half the measured."}, "notes": ["The onsets share the error of HSE06's gap. In our tests on 19 crystals other than halides to which it gave over 6 eV, HSE06 missed the measured gap, mostly an edge of absorption, by 0.65 eV on average, and was usually too narrow.", "The remaining notes are on the crystal's structure and ground state.", "The gap in r²SCAN is typically 20 to 30% too narrow, by our tests."], "structure": {"origin_choice": 2, "cell": {"a": 4.72, "c": 10.461}, "sites": [["Hf", "4a", 0, 0.25, 0.125], ["Si", "4b", 0, 0.25, 0.625], ["O", "16f", 0.1577, 0.0103, 0.2975]], "relaxed_in": "r²SCAN", "starting_structure": "a calculated one from the Alexandria database"}, "values": {"refractive_index_at_long_wavelengths": 1.93, "electronic_permittivity": 3.74, "refractive_index_at_589_nm": 1.96, "refractive_index_at_589_nm_by_polarisation": {"across c": 1.96, "along c": 1.94}, "birefringence_at_long_wavelengths": 0.017, "birefringence_at_589_nm": 0.019, "abbe_number": 64, "onset_of_direct_absorption_at_1_per_μm_eV": 6.89, "onset_above_band_gap_eV": 0.16, "onset_of_direct_absorption_at_10_per_μm_eV": 6.93, "direct_absorption_at_589_nm_per_μm": 0, "efficiency_of_an_ideal_solar_cell_0.5_μm_thick_by_direct_absorption_percent": 0.0}, "measured": ["Measured on HfSiO4 (phase not stated): electronic permittivity 3.8."], "ground_state": {"method": "r²SCAN", "program": "dft", "energy_above_hull_meV_per_atom": 71, "magnetic_order": "none"}, "notes_on_the_results": {"notes": ["Every transition is moved up by 1.30 eV, which makes the least direct gap 6.89 eV, as in HSE06. The band gap in HSE06 is 6.73 eV, and without phonons nothing is absorbed between the two.", "The transition across r²SCAN's least direct gap, at Γ, is allowed: its Kane energy 2|p|²/m is 1.39 eV, as a mean over polarisations (2.1 across c and 0.00 along c). That is summed over the 2 transitions within about 0.03 eV of the lowest.", "Some polarisation reaches 1 per μm at 6.89 eV, and at 7.04 eV all of them do, a spread of 0.16 eV. By axis, it is first reached at 6.89 eV across c and 7.04 eV along c.", "Up to 14 eV, the mean ε₂, smoothed, has peaks of 1.5 at 7.2 eV, 5.4 at 9.7 eV and 6.5 at 11.7 eV.", "The remaining notes are on the crystal's structure and ground state.", "The crystal lies 71 meV per atom above another structure of this formula, a measured one (COD 9000852) in space group I4_1/amd."]}, "run_times": {"this_property": ["HSE06 single point with band energies (12 atoms, 4×4×4 k-mesh, bands at 3 k-points): 15 s on 16 vCPUs (AMD EPYC).", "r²SCAN single point with independent-particle optics, 2 runs (12 atoms, 144 k-points): 10 s (1 k-point for the optics, 32 empty bands) and 3.6 min (41 empty bands) on 4 vCPUs (AMD EPYC).", "Together these used 19 vCPU-minutes."]}}